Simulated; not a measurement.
{"formula": "PbSiO3", "space_group": "P2/c", "property": "electric field gradients and quadrupole couplings", "method": {"name": "r²SCAN", "program": "dft", "known_error": "In our tests on 74 crystals, 83 quadrupole couplings of various elements lay typically 10% from the measured ones, and within 25% four times in five, though small ones can be far off."}, "notes": ["The gradients are for atoms at rest. Vzz is the tensor's principal value of largest size. A coupling is the size of eQVzz/h, for the isotope's tabulated quadrupole moment Q (Stone, IAEA, INDC(NDS)-0833, 2021). A site's number counts its element's sites in the structure's order.", "Spin–orbit coupling is left out, which can move the gradients at and beside Pb. In our tests it moved some heavy elements' by next to nothing, and Bi's in Bi₂Se₃ by over half.", "We haven't compared a gradient at Pb1, Pb2 and Pb3 with measurement, so the known error doesn't cover it.", "The remaining notes are on the crystal's structure and ground state.", "The gap in r²SCAN is typically 20 to 30% too narrow, by our tests.", "With spin–orbit coupling a gap in r²SCAN is usually too narrow, so it needn't be nearer the real one than the gap without."], "caution": "Some of these results are doubtful; see the notes after them.", "values": {"sites": {"Pb1": {"Vzz_1e21_V_per_m2": -32.6, "asymmetry": 0.72}, "Pb2": {"Vzz_1e21_V_per_m2": -24.8, "asymmetry": 0.73}, "Pb3": {"Vzz_1e21_V_per_m2": -33.0, "asymmetry": 0.14}, "Si1": {"Vzz_1e21_V_per_m2": -3.02, "asymmetry": 0.75}, "Si2": {"Vzz_1e21_V_per_m2": 1.81, "asymmetry": 0.82}, "Si3": {"Vzz_1e21_V_per_m2": 2.28, "asymmetry": 0.67}, "O1": {"Vzz_1e21_V_per_m2": 9.42, "asymmetry": 0.18, "Vzz_axis": "towards a neighbouring Si", "isotope": "17O", "quadrupole_coupling_size_MHz": 5.83, "highest_NQR_line_MHz": 1.74}, "O2": {"Vzz_1e21_V_per_m2": 7.66, "asymmetry": 0.63, "Vzz_axis": "at 25° to its shortest bond (to Si)", "isotope": "17O", "quadrupole_coupling_size_MHz": 4.74, "highest_NQR_line_MHz": 1.33}, "O3": {"Vzz_1e21_V_per_m2": 4.38, "asymmetry": 0.86, "Vzz_axis": "at 14° to its shortest bond (to Si)", "isotope": "17O", "quadrupole_coupling_size_MHz": 2.71, "highest_NQR_line_MHz": 0.734}, "O4": {"Vzz_1e21_V_per_m2": 4.29, "asymmetry": 0.59, "Vzz_axis": "at 24° to its shortest bond (to Si)", "isotope": "17O", "quadrupole_coupling_size_MHz": 2.65, "highest_NQR_line_MHz": 0.751}, "O5": {"Vzz_1e21_V_per_m2": 8.53, "asymmetry": 0.34, "Vzz_axis": "at 17° to its shortest bond (to Si)", "isotope": "17O", "quadrupole_coupling_size_MHz": 5.28, "highest_NQR_line_MHz": 1.55}, "O6": {"Vzz_1e21_V_per_m2": 5.48, "asymmetry": 0.22, "Vzz_axis": "at 14° to its shortest bond (to Si)", "isotope": "17O", "quadrupole_coupling_size_MHz": 3.39, "highest_NQR_line_MHz": 1.01}, "O7": {"Vzz_1e21_V_per_m2": -5.0, "asymmetry": 0.78, "Vzz_axis": "at 89° to its shortest bond (to Si)", "isotope": "17O", "quadrupole_coupling_size_MHz": 3.1, "highest_NQR_line_MHz": 0.85}, "O8": {"Vzz_1e21_V_per_m2": -5.51, "asymmetry": 0.84, "Vzz_axis": "at 86° to its shortest bond (to Si)", "isotope": "17O", "quadrupole_coupling_size_MHz": 3.41, "highest_NQR_line_MHz": 0.927}, "O9": {"Vzz_1e21_V_per_m2": 7.78, "asymmetry": 0.57, "Vzz_axis": "at 24° to its shortest bond (to Si)", "isotope": "17O", "quadrupole_coupling_size_MHz": 4.82, "highest_NQR_line_MHz": 1.37}, "O10": {"Vzz_1e21_V_per_m2": 4.57, "asymmetry": 0.89, "Vzz_axis": "at 14° to its shortest bond (to Si)", "isotope": "17O", "quadrupole_coupling_size_MHz": 2.83, "highest_NQR_line_MHz": 0.762}}}, "structure": {"cell": {"a": 11.251, "b": 7.059, "c": 13.023, "beta": 119.75}, "sites": [["Pb", "4g", 0.1284, 0.4395, 0.1747], ["Pb", "4g", 0.1998, 0.1942, 0.9002], ["Pb", "4g", 0.4365, 0.117, 0.3464], ["Si", "4g", 0.1382, 0.0943, 0.6079], ["Si", "4g", 0.2497, 0.3194, 0.4623], ["Si", "4g", 0.4634, 0.3729, 0.8456], ["O", "2a", 0, 0, 0], ["O", "2f", 0.5, 0.7268, 0.25], ["O", "4g", 0.1006, 0.2153, 0.695], ["O", "4g", 0.1412, 0.4552, 0.3567], ["O", "4g", 0.1839, 0.2611, 0.5456], ["O", "4g", 0.2465, 0.0734, 0.1688], ["O", "4g", 0.2832, 0.1313, 0.4114], ["O", "4g", 0.3629, 0.4482, 0.2887], ["O", "4g", 0.388, 0.4444, 0.5445], ["O", "4g", 0.4002, 0.209, 0.8912]], "relaxed_in": "r²SCAN", "starting_structure": "a measured one from the Crystallography Open Database"}, "ground_state": {"method": "r²SCAN", "program": "dft", "energy_above_hull_meV_per_atom": 0, "magnetic_order": "none"}, "notes_on_the_results": {"notes": ["By Löwdin's projections, O1's p orbital along the axis of Vzz holds 1.59 electrons, and the two across it 1.82 each on average; O5's p orbital along the axis of Vzz holds 1.59 electrons, and the two across it 1.81 each on average; O9's p orbital along the axis of Vzz holds 1.59 electrons, and the two across it 1.80 each on average. These counts move charge from anions to cations, so they compare only between sites with like neighbours, and to about 0.03 electron. In our tests such counts followed large changes of a gradient, but not always those of about 10%.", "Where the asymmetry is near 1, Vzz's sign and axis say little.", "The remaining notes are on the crystal's structure and ground state.", "The ground state's band edges weren't searched for again with spin–orbit coupling, so its gap with that may be too wide."]}, "run_times": {"this_property": ["r²SCAN single point with electric field gradients (60 atoms, 48 k-points): 29 s on 16 vCPUs (AMD EPYC).", "r²SCAN single point (60 atoms, 48 k-points): 54 s on 16 vCPUs (AMD EPYC).", "Together these used 22 vCPU-minutes."]}}